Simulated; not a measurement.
{"formula": "AgTaS3", "space_group": "Cmcm", "property": "point defect", "of": {"defect": "interstitial Ag"}, "method": {"name": "r²SCAN supercell at one k-point, searched from several starting structures in PBEsol, corrected for its size, and set against HSE06's band edges", "program": "VASP 6.6.1, with our DFT code for the band edges and the permittivity, and pydefect 0.10.1 for the correction", "known_error": "This sort of defect wasn't checked systematically, but donors' levels deeper than 0.1 eV were 0.4 eV from measured ones on average, and anion vacancies' 0.6 eV; formation energies were 0.5 eV off for Schottky and Frenkel pairs, nearly all in halides, and a like calculation of neutral oxygen vacancies was 0.8 eV off; those tests had no host whose gap r²SCAN closes."}, "notes": ["Charges from +3 to −1 were calculated, in a supercell of 50 atoms whose images lie 10.3 Å apart. There, at one mean-value k-point, away from Γ, VASP relaxed eleven defect structures with PBEsol, and then, with r²SCAN, the best at each charge that the defect held. A relaxation stops, often at its first step in the second functional, once it is predicted to gain under 4 meV more in the first or 8 meV in the second, and that gain is counted. One that runs out of steps may have up to 50 meV left. The size correction (after Kumagai and Oba) uses a static permittivity of 12 to 20 by axis, from our DFT code's perturbation theory with r²SCAN. That functional gives this crystal next to no gap, so the permittivity is a rough one, from a coarse k-mesh that avoids the points of high symmetry, and with the response to a field in HSE06.", "Where Ag has a partly filled d or f shell, its levels are less sure, since r²SCAN misplaces such a shell.", "The values leave out spin–orbit coupling.", "The remaining notes are on the crystal's structure and ground state.", "A real form can lie above another if it is made at high pressure or temperature. DFT can also misrank two forms, as r²SCAN puts rutile above anatase, and hcp Co above bcc.", "r²SCAN puts Cu's and Ag's filled d levels too high, so such a compound's gap is typically 0.6 to 1.1 eV too narrow, and can close."], "caution": "Some of these results are doubtful; see the notes after them.", "values": {"host_band_gap_eV": 0.39, "stable_charges": [1, 0], "transition_levels": [{"charges": "+1/0", "above_valence_band_eV": 0.36, "below_conduction_band_eV": 0.03, "kind": "shallow donor"}], "formation_energy_with_fermi_level_at_valence_band_top_eV": {"+1": 0.57, "0": 0.93}, "formation_energy_with_fermi_level_in_mid_gap_eV": 0.76, "growth_for_these_energies": {"favours_the_defect": "most", "chemical_potentials_from_elements_at_0_K_eV": {"Ag": -0.21}, "in_equilibrium_with": ["solid TaS₃", "solid AgTa₄S₈ (structure by analogy)", "solid Ag₃TaS₄ (structure by analogy)"]}}, "structure": {"cell": {"a": 3.387, "b": 14.139, "c": 7.781}, "sites": [["Ag", "4a", 0, 0, 0], ["Ta", "4c", 0, 0.2627, 0.25], ["S", "4c", 0, 0.8962, 0.25], ["S", "8f", 0, 0.3266, 0.5707]], "relaxed_in": "r²SCAN", "starting_structure": "a measured one from the Crystallography Open Database"}, "ground_state": {"method": "r²SCAN", "program": "our DFT code", "energy_above_hull_meV_per_atom": 11, "magnetic_order": "none"}, "notes_on_the_results": {"notes": ["Aligned by the mean electrostatic potential, HSE06's valence-band top lies 0.32 eV below r²SCAN's, and its conduction-band bottom 0.07 eV above r²SCAN's, whose gap is 0.00 eV with the supercell's settings. Since its bands meet or nearly do, r²SCAN's edges needn't be the same states as HSE06's, so whatever rests on them is rough. Unless it is said below, a deep level stays put while those edges move, so its depth changes by that edge's shift.", "The level (+1/0) is shallow: no deeper state of its electron was found by a search that began in PBEsol, and a hydrogen-like model with a calculated band mass of 0.47 free-electron masses binds it by roughly 0.027 eV.", "At a charge of +1, it has 4 S at 2.41 to 2.94 Å and 2 Ag at 2.87 Å, and one Ag atom has moved 1.1 Å away from it.", "From its element at 0 K, whatever else that would form, it costs 0.21 eV less.", "Only its likeliest places were calculated, so a lower one may have been missed. With so narrow a gap in r²SCAN the bands are far from parabolic, so the band mass is rough, and so is a shallow level's depth. Only the nearest neighbours are listed, so longer bonds may be left out.", "The remaining notes are on the crystal's structure and ground state.", "The crystal lies 11 meV per atom above another structure of this formula, one from our own calculations in space group P-1."]}, "run_times": {"this_property": ["Our DFT code, r²SCAN single point (10 atoms, 60 k-points): 10 s on 4 vCPUs (Intel Xeon).", "Our DFT code, HSE06 single point with band energies, 2 runs (10 atoms, 80 k-points): 31 s (bands at 1 k-point) and 58 s (bands at 6 k-points) on 16 vCPUs (AMD EPYC).", "Our DFT code, HSE06 single point (10 atoms, 80 k-points): 23 s on 16 vCPUs (AMD EPYC).", "Our DFT code, r²SCAN single point with band energies (10 atoms, 108 k-points, bands at 4 k-points): 14 s on 4 vCPUs (Intel Xeon).", "Our DFT code, r²SCAN DFPT permittivity and Born charges with their ground state, stopped by an error (10 atoms, 60 k-points): 3.4 min on 16 vCPUs (Intel Xeon).", "Our DFT code, HSE06 DFPT permittivity and Born charges with their ground state (10 atoms, 60 k-points): 7.6 min on 32 vCPUs (AMD EPYC).", "Our DFT code, r²SCAN DFPT Γ-point phonons with their ground state (10 atoms, 60 k-points): 8.9 min on 16 vCPUs (Intel Xeon).", "pydefect, finite-size charge corrections, 10 runs: 2 s each on 4 vCPUs, summing to 20 s.", "Its runs, timed or not, include those on the perfect crystal, and any on an element, but not those behind its hull of competing phases."]}}